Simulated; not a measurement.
{"formula": "KTaOBr4", "space_group": "C2", "property": "effective masses", "method": {"name": "r²SCAN+rVV10 without spin–orbit coupling or phonons, as the bare bands' conductivity masses, averaged over each edge's carriers at 300 K", "program": "The DFT code and BoltzTraP2 26.3.1", "known_error": "In our tests against HSE06 with spin–orbit coupling, r²SCAN's mean masses were 8% off for the electrons of 12 semiconductors and 13% off for the holes of nine, which were mostly too light."}, "notes": ["The layers lie in the bc plane.", "A carrier's mass is the harmonic mean over directions.", "The distance to the next band is the least at one k-point, among the states within 0.1 eV of the edge.", "Spin–orbit coupling on its heavy atoms can change the masses markedly.", "Coordinates of k are in the reciprocal axes of the conventional cell.", "The remaining notes are on the crystal's structure and ground state.", "The gap of a halide in r²SCAN+rVV10 is typically 25 to 35% too narrow, by our tests.", "With spin–orbit coupling a gap in r²SCAN+rVV10 is usually too narrow, so it needn't be nearer the real one than the gap without."], "structure": {"cell": {"a": 13.283, "b": 3.901, "c": 7.558, "beta": 107.04}, "sites": [["K", "2a", 0, 0, 0], ["Ta", "2b", 0, 0.535, 0.5], ["O", "2b", 0, 0.0052, 0.5], ["Br", "4c", 0.1403, 0.4974, 0.3332], ["Br", "4c", 0.1439, 0.498, 0.8092]], "relaxed_in": "r²SCAN+rVV10", "starting_structure": "a calculated one, made by putting other elements into a structure from the Materials Project or the Crystallography Open Database and relaxing it with the learned potential PET-OMat"}, "values": {"electron_mass_mₑ": 1.8, "electron_masses_by_direction_mₑ": {"at 2° from c": 0.7, "along b": 5.1, "at 2° from the normal to the bc plane": 36}, "electron_mass_within_layers_mₑ": 1.2, "electron_density_of_states_mass_mₑ": 4.3, "effective_density_of_conduction_states_at_300_K_per_cm3": 2.2e+20, "conduction_bottom_at": "zone-boundary point k = (1, 0, 0)", "distance_to_the_next_conduction_band_eV": 0.35, "hole_mass_mₑ": 1.9, "hole_masses_by_direction_mₑ": {"along b": 0.89, "at 9° from the normal to the ab plane": 3.5, "at 9° from a": 7.5}, "hole_mass_within_layers_mₑ": 1.4, "hole_density_of_states_mass_mₑ": 4.8, "effective_density_of_valence_states_at_300_K_per_cm3": 2.6e+20, "valence_top_at": "near k = (0.65, 0, −0.24)", "distance_to_the_next_valence_band_eV": 0.03}, "ground_state": {"method": "r²SCAN+rVV10", "program": "dft", "energy_above_hull_meV_per_atom": 0, "magnetic_order": "none"}, "run_times": {"this_property": ["r²SCAN+rVV10 single point with band energies, 2 runs (7 atoms, 60 k-points): 12 s (bands at 1 k-point) and 20 s (bands at 86 k-points) on 4 vCPUs (Intel Xeon).", "r²SCAN+rVV10 single point with band energies, 4 runs (7 atoms, 60 k-points): from 5 s (bands at 262 k-points) to 15 s (bands at 286 k-points) on 16 vCPUs, summing to 38 s.", "BoltzTraP2, band interpolation and Boltzmann transport (7 atoms, 7 bands, 598 irreducible k-points): 9 s on 4 vCPUs (AMD EPYC).", "Together these used 13 vCPU-minutes."]}}